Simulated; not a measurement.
{"formula": "Ti2PtAl", "space_group": "F-43m", "property": "plasma frequency and Fermi velocity", "method": {"name": "r²SCAN", "program": "The DFT code and BoltzTraP2 26.3.1", "known_error": "In our tests on 28 metals, its plasma frequencies missed the measured ones by 13% in the median and were mostly too high, most of all in the magnets Fe and FeSn, at 1.7 and 2.6 times the measured."}, "notes": ["BoltzTraP2 interpolated the bands from 120 irreducible k-points. The sums over the Fermi surface are at 300 K, without spin–orbit coupling. The plasma frequency is Drude's, unscreened. All electrons are taken to have one mean free path λ, which isn't calculated. Correlations that make electrons heavier are left out.", "These are the figures of the magnetic order that is given, and can change much with that order.", "The remaining notes are on the crystal's structure and ground state.", "r²SCAN can give a metal moments that are too large, or that the real one lacks, and can choose the wrong order."], "caution": "Some of these results are doubtful; see the notes after them.", "values": {"plasma_frequency_eV": 1.08, "rms_fermi_velocity_1e5_m_per_s": 2.27, "resistivity_times_mean_free_path_1e-16_ohm_m2": 98.2, "spin_polarisation_of_current_percent": 100}, "structure": {"cell": {"a": 6.289}, "sites": [["Ti", "4a", 0, 0, 0], ["Ti", "4c", 0.25, 0.25, 0.25], ["Pt", "4b", 0.5, 0.5, 0.5], ["Al", "4d", 0.75, 0.75, 0.75]], "relaxed_in": "r²SCAN", "starting_structure": "a calculated one from the Open Quantum Materials Database"}, "ground_state": {"method": "r²SCAN", "program": "dft", "energy_above_hull_meV_per_atom": 2, "magnetic_order": "ferromagnetic"}, "notes_on_the_results": {"notes": ["The mean plasma frequency is 1.08 eV for the majority spin and 0.00 eV for the minority spin, which add in squares. In these sums the two spins have 0.14 and 0.00 states per eV and atom. With one relaxation time, the current's spin polarisation is 100%, in favour of the majority spin.", "In this method it has few carriers, whose number rests on a slight overlap of the bands, so these figures are only rough."]}, "run_times": {"this_property": ["r²SCAN single point with band energies, 2 runs (4 atoms, 15×15×15 k-mesh, spin-polarised): 18 s (bands at 56 k-points) and 23 s (bands at 120 k-points) on 4 vCPUs (Intel Xeon).", "r²SCAN single point with band energies (4 atoms, 15×15×15 k-mesh, bands at 320 k-points, spin-polarised): 15 s on 16 vCPUs (Intel Xeon).", "BoltzTraP2, band interpolation and Boltzmann transport, 2 runs (4 atoms, 8 bands): 7 s (120 irreducible k-points) and 8 s (56 irreducible k-points) on 4 vCPUs (AMD EPYC).", "Together these used 7.7 vCPU-minutes."]}}